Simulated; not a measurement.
{"material": "amorphous SiO₂/largely crystalline HfO₂ with an oxide layer of 50% Be and 50% P, at 3.6×10¹⁴ cations/cm²", "family": "thinner and thicker dipole layers between amorphous silica and largely crystalline hafnia", "design": {"dopant": "P", "codopant": "Be", "share": 50, "cations": 4}, "added_cations_1e14_per_cm2": {"Be": 1.81, "P": 1.81}, "method": "Learned potentials made this structure. NEP89 quenched the two films, and PET-MAD relaxed them, and then, with every mass set to 25 u, melted the middle of the stack at 5000 K, held it at 3200 K for 4.5 ps, cooled it to 1400 K in 9 ps and then to 100 K, and relaxed it. r²SCAN at 500 eV (PAW, Γ point, dipole correction) then relaxed it for up to 12 steps, towards 0.12 eV/Å. Atoms tagged 0 stayed where the potentials put them, and those tagged 2 moved as one body. The undoped stacks' and crystalline oxides' values were calculated beforehand in the DFT code, with the same PAW files. A threshold shift is the vacuum step of a blank, which is the same stack with a layer of HfO₂, less this stack's. In trials with P alone, at eight cations a cell, no chain of bonds joined the silica to the hafnia in 3 of 16 cells. The shift of such a cell is that of two separate faces with the oxide between them, and not of a bonded gate stack. The blank's layer has as many cations as this one. What HSE06 adds to the blank is taken from a blank with eight. No cell was tested for whether bonds still join the silica to the hafnia.", "check_against_measurements": "At this dose the method failed its check. With La, Al and Y, mean shifts from the blank were 0.165 V off, where predicting no shift gives 0.166, though the three came out in the measured order. From the stack with no layer, which wasn't the check's zero, they were 0.05 V off. The measured values were interpolated or scaled from other doses, and the other elements and quantities are unchecked at this one. No measured shift was compared for Be. No measured shift was compared for P.", "limits": "There is no silicon channel, gate metal or fixed charge, and the layer was put at the interface by hand. The potentials have no explicit long-range electrostatics. PET-MAD's energies favour large dipoles more than r²SCAN's do, so it probably exaggerates differences between layers. The slab's free faces can set its gap. The melt's height is fixed by an assumed volume for each oxide, which the added thickness mostly repeats.", "note": "This is one small glass. Its step scatters from glass to glass by 0.6 to 1.2 V, depending on the layer, so only the mean of many is a prediction. A state's shares are as the DFT code divides it among the atoms, and another division would give other shares.", "zero_of_the_shifts": "The blank only adds HfO₂ to HfO₂, which should shift nothing, yet its vacuum step lies 0.21 ± 0.05 V from that of the stack with no layer, for an unknown cause. So the zero of these shifts is unsure by about that much, and those from the blank were mostly more negative than the measured ones. This layer's mean shift is negative from the blank and positive from the stack with no layer, so the calculation doesn't show which way it moves a threshold.", "threshold_shift_of_all_cells_V": {"mean": -0.17, "standard_error": 0.089, "cells": 127, "mean_from_the_stack_with_no_layer": 0.041}, "r2SCAN": {"vacuum_step_hafnia_less_silica_eV": -1.339, "slab_gap_eV": 3.867, "highest_filled_state_shares": {"Si": 0.03, "O": 0.94, "Hf": 0.02, "Be": 0.01, "P": 0.0}, "lowest_empty_state_shares": {"Si": 0.0, "O": 0.39, "Hf": 0.6, "Be": 0.0, "P": 0.0}, "threshold_shift_V": 0.004, "largest_force_left_eV_per_angstrom": 0.093, "dopants": {"Be": {"effective_coordination_number": 2.93, "oxygen_bond_angstrom": 1.557, "share_of_its_oxygens_on_Si": 0.5, "share_of_its_oxygens_on_Hf": 0.67}, "P": {"effective_coordination_number": 3.9, "oxygen_bond_angstrom": 1.537, "share_of_its_oxygens_on_Si": 0.25, "share_of_its_oxygens_on_Hf": 0.75}}, "Si_O_Si_bridges": 42, "oxygens_on_one_Si": 13, "O_O_bonds": 0}, "structure_from_the_learned_potentials": {"cell_angstrom": [10.5, 10.5, 28.0], "elements": "Si O O Si Si O O O O Si O O O Si O Si O Si O O O O Si O Si Si Si Si O O Si O O O Si Si Si Si O O O O Si O O O Si O O O O O O O O Si O O O O O O O O O Si O Si O Si O Si O O O Hf O O Hf O Hf Hf Hf O O Hf Hf O Hf O O O Hf O Hf O O O O O Hf Hf O O Hf O Hf O O O O O O Hf Hf O O Hf O O O O O Hf O Hf O O O Hf O Hf O O O Hf Hf O O Hf O O O O O O O Be P O O Be O O P", "tags": "01111010111010101101110001110011001101001000010100111111110111100010000121221121212121122221121111212221221111211112212212112222221221121211212111111111111", "positions_angstrom": [[6.169, 8.598, 8.566], [1.85, 2.076, 15.252], [9.74, 3.285, 9.51], [9.677, 0.803, 11.969], [1.639, 6.319, 16.287], [3.147, 6.063, 6.807], [2.947, 5.543, 10.961], [7.966, 6.501, 6.064], [5.456, 8.387, 10.001], [8.273, 7.514, 12.47], [7.256, 3.106, 16.714], [3.481, 0.656, 8.227], [0.217, 6.641, 15.683], [1.668, 5.991, 7.497], [6.876, 8.362, 12.328], [1.436, 3.488, 6.198], [2.73, 5.724, 15.192], [2.182, 0.536, 12.34], [7.749, 8.847, 8.757], [1.72, 4.128, 13.353], [4.973, 1.283, 10.239], [1.181, 7.53, 11.307], [9.06, 3.06, 6.544], [9.16, 4.525, 7.188], [2.323, 1.757, 8.414], [9.823, 3.89, 10.975], [4.383, 5.237, 11.592], [1.552, 6.181, 10.514], [2.502, 4.258, 5.185], [5.231, 5.897, 5.407], [8.981, 7.988, 9.4], [8.322, 4.308, 11.572], [0.892, 1.212, 8.936], [1.892, 6.64, 8.977], [5.543, 7.846, 11.523], [2.381, 9.24, 17.127], [6.396, 6.218, 6.551], [0.627, 9.0, 10.929], [6.425, 4.864, 7.488], [9.197, 1.808, 7.577], [1.561, 8.082, 13.991], [5.918, 7.503, 7.407], [6.14, 3.351, 6.911], [2.119, 2.193, 6.862], [5.834, 2.175, 7.981], [2.952, 2.847, 9.454], [3.899, 4.96, 5.834], [4.272, 8.196, 12.437], [10.445, 3.09, 5.603], [4.702, 3.563, 6.162], [9.377, 7.78, 13.552], [4.178, 5.41, 13.191], [0.362, 5.118, 10.858], [10.16, 2.661, 12.009], [7.594, 6.078, 13.062], [3.925, 2.438, 10.703], [4.755, 3.71, 11.221], [9.228, 0.947, 10.342], [7.493, 2.953, 6.029], [5.571, 6.229, 11.212], [8.714, 7.355, 10.889], [10.374, 8.848, 9.478], [1.92, 10.011, 11.113], [9.209, 6.753, 8.395], [0.376, 6.528, 6.576], [5.028, 0.92, 8.645], [10.008, 9.676, 11.865], [9.854, 1.72, 9.059], [5.696, 10.062, 8.145], [9.309, 6.097, 6.946], [1.32, 4.409, 7.558], [3.05, 4.639, 14.049], [7.383, 10.119, 20.997], [0.733, 0.948, 13.014], [2.13, 2.384, 22.763], [5.634, 3.755, 21.288], [2.001, 5.357, 17.584], [6.198, 5.754, 16.051], [3.885, 6.339, 22.391], [5.686, 1.67, 15.033], [2.133, 3.754, 21.29], [3.803, 0.977, 19.078], [9.133, 9.005, 21.29], [3.22, 0.006, 13.497], [5.636, 5.194, 22.814], [7.103, 2.571, 18.747], [9.441, 3.062, 17.107], [7.382, 7.593, 20.806], [0.385, 6.34, 22.391], [0.38, 7.592, 20.806], [9.133, 7.635, 22.764], [8.662, 1.233, 18.196], [3.376, 8.463, 14.186], [5.635, 10.444, 22.813], [7.641, 1.078, 14.83], [2.372, 7.702, 16.721], [8.82, 3.733, 18.927], [9.316, 2.017, 15.32], [2.13, 7.634, 22.766], [0.557, 2.158, 17.88], [2.132, 9.004, 21.292], [7.385, 6.34, 22.39], [3.878, 7.592, 20.807], [5.948, 0.922, 18.595], [0.383, 1.091, 22.388], [0.383, 10.118, 21.0], [0.083, 0.402, 18.882], [4.766, 6.873, 17.864], [3.444, 9.348, 18.375], [0.933, 9.835, 17.45], [0.379, 2.342, 20.804], [4.27, 4.079, 16.954], [3.952, 3.366, 14.58], [2.044, 3.241, 17.093], [7.352, 9.784, 18.139], [9.133, 10.443, 22.814], [3.877, 2.342, 20.804], [3.945, 4.997, 18.618], [0.385, 4.869, 21.001], [2.134, 10.443, 22.814], [2.626, 3.533, 19.095], [5.631, 2.385, 22.759], [9.101, 9.418, 19.127], [5.775, 3.833, 15.524], [2.136, 5.192, 22.815], [3.884, 1.091, 22.389], [9.13, 2.385, 22.76], [3.884, 4.868, 21.0], [5.631, 7.635, 22.762], [9.134, 3.756, 21.288], [5.572, 3.867, 19.2], [7.384, 1.092, 22.387], [3.883, 10.118, 21.0], [1.997, 0.596, 19.54], [7.567, 10.247, 16.186], [5.633, 9.006, 21.289], [3.658, 1.26, 15.168], [7.379, 2.344, 20.803], [0.392, 3.949, 16.052], [0.332, 2.902, 14.086], [9.134, 5.194, 22.814], [5.767, 8.971, 19.218], [7.384, 4.871, 20.998], [4.934, 7.81, 15.482], [3.464, 1.608, 17.21], [6.974, 3.8, 13.77], [9.381, 4.436, 13.84], [0.143, 7.508, 14.378], [5.748, 7.129, 16.567], [8.429, 0.851, 13.015], [2.943, 1.88, 11.86], [4.542, 8.267, 18.719], [3.176, 9.88, 15.839], [6.896, 7.931, 17.113], [8.082, 4.635, 13.094]]}, "structure_after_r2SCAN": {"cell_angstrom": [10.5, 10.5, 28.0], "elements": "Si O O Si Si O O O O Si O O O Si O Si O Si O O O O Si O Si Si Si Si O O Si O O O Si Si Si Si O O O O Si O O O Si O O O O O O O O Si O O O O O O O O O Si O Si O Si O Si O O O Hf O O Hf O Hf Hf Hf O O Hf Hf O Hf O O O Hf O Hf O O O O O Hf Hf O O Hf O Hf O O O O O O Hf Hf O O Hf O O O O O Hf O Hf O O O Hf O Hf O O O Hf Hf O O Hf O O O O O O O Be P O O Be O O P", "tags": "01111010111010101101110001110011001101001000010100111111110111100010000121221121212121122221121111212221221111211112212212112222221221121211212111111111111", "positions_angstrom": [[6.169, 8.598, 8.566], [1.997, 2.09, 15.186], [9.792, 3.295, 9.487], [9.726, 0.829, 11.955], [1.737, 6.279, 16.284], [3.147, 6.063, 6.807], [3.03, 5.643, 10.962], [7.966, 6.501, 6.064], [5.481, 8.384, 10.005], [8.355, 7.522, 12.472], [7.42, 2.963, 16.59], [3.481, 0.656, 8.227], [0.313, 6.662, 15.713], [1.668, 5.991, 7.497], [6.953, 8.363, 12.327], [1.436, 3.488, 6.198], [2.787, 5.607, 15.201], [2.24, 0.51, 12.307], [7.749, 8.847, 8.757], [1.835, 4.106, 13.276], [4.991, 1.296, 10.233], [1.182, 7.554, 11.284], [9.06, 3.06, 6.544], [9.16, 4.525, 7.188], [2.323, 1.757, 8.414], [9.905, 3.892, 10.951], [4.453, 5.273, 11.582], [1.603, 6.208, 10.52], [2.502, 4.258, 5.185], [5.231, 5.897, 5.407], [8.992, 7.997, 9.39], [8.415, 4.318, 11.556], [0.892, 1.212, 8.936], [1.892, 6.64, 8.977], [5.623, 7.843, 11.52], [2.567, 9.191, 17.051], [6.396, 6.218, 6.551], [0.645, 9.022, 10.889], [6.425, 4.864, 7.488], [9.197, 1.808, 7.577], [1.653, 8.029, 13.964], [5.918, 7.503, 7.407], [6.14, 3.351, 6.911], [2.119, 2.193, 6.862], [5.834, 2.175, 7.981], [2.963, 2.852, 9.447], [3.899, 4.96, 5.834], [4.346, 8.185, 12.418], [10.445, 3.09, 5.603], [4.702, 3.563, 6.162], [9.467, 7.801, 13.545], [4.258, 5.444, 13.184], [0.454, 5.106, 10.868], [10.251, 2.65, 11.968], [7.704, 6.077, 13.067], [3.945, 2.453, 10.694], [4.767, 3.733, 11.208], [9.219, 0.969, 10.342], [7.493, 2.953, 6.029], [5.678, 6.225, 11.215], [8.765, 7.358, 10.882], [10.379, 8.87, 9.446], [1.949, 10.024, 11.057], [9.209, 6.753, 8.395], [0.376, 6.528, 6.576], [5.028, 0.92, 8.645], [10.04, 9.702, 11.838], [9.854, 1.72, 9.059], [5.696, 10.062, 8.145], [9.309, 6.097, 6.946], [1.32, 4.409, 7.558], [3.149, 4.604, 14.004], [7.586, 10.0, 20.903], [0.8, 0.931, 12.992], [2.332, 2.265, 22.668], [5.836, 3.636, 21.193], [2.146, 5.36, 17.606], [6.378, 5.681, 15.986], [4.088, 6.22, 22.296], [5.782, 1.635, 15.003], [2.336, 3.635, 21.196], [3.998, 0.911, 18.972], [9.335, 8.886, 21.196], [3.277, -0.042, 13.445], [5.839, 5.074, 22.719], [7.294, 2.472, 18.651], [9.636, 3.036, 17.055], [7.585, 7.474, 20.712], [0.588, 6.221, 22.296], [0.583, 7.473, 20.711], [9.336, 7.516, 22.669], [8.857, 1.169, 18.148], [3.462, 8.408, 14.173], [5.838, 10.324, 22.719], [7.771, 1.143, 14.859], [2.552, 7.661, 16.61], [8.979, 3.666, 18.866], [9.53, 1.982, 15.297], [2.333, 7.514, 22.671], [0.746, 2.128, 17.813], [2.335, 8.885, 21.197], [7.588, 6.221, 22.295], [4.081, 7.473, 20.712], [6.128, 0.83, 18.531], [0.586, 0.972, 22.294], [0.586, 9.999, 20.905], [0.292, 0.359, 18.821], [4.96, 6.812, 17.774], [3.65, 9.281, 18.283], [1.135, 9.802, 17.38], [0.582, 2.223, 20.709], [4.414, 4.045, 16.906], [4.084, 3.341, 14.5], [2.216, 3.244, 17.028], [7.563, 9.704, 18.066], [9.336, 10.324, 22.719], [4.08, 2.223, 20.71], [4.139, 4.953, 18.584], [0.588, 4.75, 20.906], [2.337, 10.323, 22.72], [2.824, 3.476, 19.024], [5.833, 2.266, 22.665], [9.318, 9.352, 19.046], [5.886, 3.776, 15.469], [2.339, 5.073, 22.721], [4.086, 0.972, 22.294], [9.333, 2.266, 22.665], [4.086, 4.749, 20.906], [5.834, 7.516, 22.667], [9.336, 3.637, 21.193], [5.765, 3.782, 19.104], [7.587, 0.972, 22.292], [4.085, 9.999, 20.906], [2.206, 0.514, 19.476], [7.727, 10.253, 16.142], [5.836, 8.887, 21.195], [3.772, 1.229, 15.083], [7.582, 2.225, 20.709], [0.558, 3.971, 16.023], [0.46, 2.879, 14.032], [9.337, 5.074, 22.719], [5.981, 8.869, 19.129], [7.587, 4.752, 20.903], [5.1, 7.739, 15.395], [3.605, 1.565, 17.13], [7.106, 3.781, 13.742], [9.51, 4.433, 13.806], [0.225, 7.504, 14.388], [5.933, 7.068, 16.47], [8.503, 0.912, 13.023], [2.989, 1.87, 11.855], [4.76, 8.211, 18.576], [3.352, 9.841, 15.772], [7.087, 7.884, 16.987], [8.201, 4.639, 13.078]]}, "run_times": ["melt and quench of 2 cells with the learned potential PET-MAD, 64 runs (155 atoms): 3,953 to 5,178 s each on 4 vCPUs (AMD EPYC).", "r²SCAN relaxation, 128 runs (155 atoms): 99 to 904 s each on 16 vCPUs (AMD EPYC, Intel Xeon).", "HSE06 single point, 3 runs (155 atoms): 358 to 512 s each on 16 vCPUs (AMD EPYC)."]}